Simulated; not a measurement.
{"what": "The passage of one Y atom through monolayer 1H-MoTe₂ with O in place of one Te of the upper face.", "series": ["Metals through monolayer 1H-MoTe₂ with O in place of one Te of the upper face (the metal changes)", "Y through openings in monolayer 1H-MoTe₂ (the opening changes)", "Y through sheets with O in place of one chalcogen of the upper face (the sheet changes)"], "method": "Plane-wave PAW DFT in our DFT code, with a smooth cutoff about 540 eV, Gaussian smearing of 0.01 eV, a dipole correction and a search for lower electronic states at each minimum and top. Structures, and every value that names no other method, are from r²SCAN+rVV10 on Γ alone, at its own lattice constant. The values of HSE06+rVV10, rev-vdW-DF2, RPBE are single points at those structures, and not their own minima or saddles. HSE06's rVV10 has our DFT code's own fitted damping. RPBE has no dispersion. Each value under energies includes the change that r²SCAN+rVV10 gave on a Γ-centred 3×3 k-mesh. The periodic cell is neutral, with one guest, and the sheet free-standing, with no substrate, metal film or field. Energies are static, with no zero-point or thermal terms, and with collinear spin and no spin–orbit coupling.", "search": "The learned potential PET-MAD-S 1.6 proposed the structures: it dropped the atom on up to ten spots of each face (or of one, where they're alike) and put it at 16 random places in the sheet, all within 2.6 Å of the defect's middle, and relaxed 14 ways through, of which 3 had their minima relaxed in DFT. The minima and tops given here were then relaxed in r²SCAN+rVV10, with every atom free and the cell fixed, the tops by a climbing elastic band. The atom was also dropped into the widest channel in r²SCAN+rVV10 itself. The path is the lowest over all those hops, which may be joined through copies by symmetry. Hops that looked far lower than the highest weren't climbed. No search was made for a path on which one of the sheet's atoms goes on in the guest's place, so a lower route may exist.", "lab_check": "The barriers are unchecked, as we found no measured one for a metal's passage through a known opening. Against related measurements, mostly on supported sheets or bulk crystals, r²SCAN+rVV10 missed two of our marks. Taking a top under the free atom's energy plus 0.3 eV as passable, it gave 4 of 5 reported outcomes (3 of them inferred with DFT's help), but not the only one that was blocked, Au at bilayer silica. For K on graphene it gave a binding 46% (0.46 eV) stronger, and a height just over 7% lower, than those on graphite, against marks of 25% and 7%. It met our marks on 6 bond lengths in graphene's holes (1.2% off on average; 4 are EXAFS fits of N-doped carbon powders) and on adatoms' sites and magnetism (5 of 6 right, but not Co's site).", "known_errors": "The search can miss a lower path or minimum. A second one, with other random starts and twice the effort, moved 5 of 58 random cases' barriers by over 0.1 eV: one down by 0.4 eV (53%), and four up by 8 to 14%. Another learned potential led DFT to a barrier over 0.1 eV lower in 2 of 27 (by 4 to 5%), and to such a deeper minimum in 1 of 28 (by 7% of its binding). Cells about twice as large moved 10 barriers by 0.05 eV on average (1.5% of their mean, but 45% of the smallest), and their binding energies by up to 7%, though the cases that depend most on the k-mesh weren't among them. In 4 cases VASP, on the same structures, differed by up to 0.02 eV in the barrier (at most 8%) and up to 0.13 eV in the binding energy (29% of that one).", "definitions": "A minimum counts if the guest has pulled none of the sheet's atoms from its place and lies within 3.4 Å of the defect's axis, or else only where no other was found. A landing is the lowest such one that an atom dropped from that side relaxed into, which can lie within the sheet, or at which the proposed paths stopped at over 2.3 Å from the middle on that side, if the way from there has the same top. A barrier is the path's top over that landing, so it leaves out the energy to get away again afterwards. The binding energy is the free atom's and the empty sheet's, less that of the deepest minimum that counts, which needn't lie on the path. A height is over the sheet's middle plane, as that lies about the atom. The solid metal is hcp Y.", "empty_sheet": {"cell": "Mo21O1Te41", "unstrained_lattice_constant_A": 3.54, "faces_are_alike": false, "widest_straight_channel_radius_to_the_nuclei_A": 1.92, "cell_moment_muB": {"r²SCAN+rVV10": 0.0, "HSE06+rVV10": 0.0, "rev-vdW-DF2": 0.0, "RPBE": 0.0}, "highest_filled_and_lowest_empty_level_from_the_upper_vacuum_eV": {"r²SCAN+rVV10": [-5.13, -4.0], "HSE06+rVV10": [-5.37, -3.89]}, "about": "This is the lowest form that was found from starts near the plain cut. One whose atoms have hopped to other sites could be lower.", "largest_move_as_the_opening_relaxed_A": 0.35}, "free_atom_moment_muB": {"r²SCAN+rVV10": 1.0, "HSE06+rVV10": 1.0, "rev-vdW-DF2": 1.0, "RPBE": 1.0}, "outcome": "A trap lies on the path, out of which the atom has to climb about 3.0 eV in r²SCAN+rVV10, more than the barrier from above. On the way from below the atom meets a trap, out of which it has to climb about 1.0 eV in r²SCAN+rVV10, more than the barrier from that side. In r²SCAN+rVV10 the cell's moment is 1 μB at the upper landing and 3 at the top, so the barrier assumes that the spin changes freely on the way. In its deepest minimum the guest has taken the site of one Mo, which it has pushed 2.2 Å away. That minimum still counts, as that atom keeps at least half of its bonds.", "energies": {"barrier_from_above_eV": {"r²SCAN+rVV10": 2.28, "HSE06+rVV10": 2.77, "rev-vdW-DF2": 2.28, "RPBE": 1.73}, "barrier_from_below_eV": {"r²SCAN+rVV10": 0.43, "HSE06+rVV10": 0.58, "rev-vdW-DF2": 0.55, "RPBE": 0.29}, "binding_energy_eV": {"r²SCAN+rVV10": 4.61, "HSE06+rVV10": 5.49, "rev-vdW-DF2": 4.24, "RPBE": 3.35}, "top_over_the_free_atom_eV": {"r²SCAN+rVV10": -1.73, "HSE06+rVV10": -1.81, "rev-vdW-DF2": -1.3, "RPBE": -0.98}, "top_over_the_deepest_minimum_eV": {"r²SCAN+rVV10": 2.88, "HSE06+rVV10": 3.68, "rev-vdW-DF2": 2.94, "RPBE": 2.37}, "deepest_minimum_over_the_solid_metal_eV": {"r²SCAN+rVV10": -0.27}, "top_over_the_solid_metal_eV": {"r²SCAN+rVV10": 2.6}, "deepest_minimum_over_an_adatom_on_the_perfect_sheet_eV": {"r²SCAN+rVV10": -2.59, "HSE06+rVV10": -3.48, "rev-vdW-DF2": -2.35, "RPBE": -2.04}, "top_over_an_adatom_on_the_perfect_sheet_eV": {"r²SCAN+rVV10": 0.29, "HSE06+rVV10": 0.2, "rev-vdW-DF2": 0.58, "RPBE": 0.33}}, "agreement": {"barrier_from_above": "The 4 functionals span 1.04 eV (46% of r²SCAN+rVV10's value), and agree on the sign.", "binding_energy": "The 4 functionals span 2.14 eV (46% of r²SCAN+rVV10's value), and agree on the sign.", "top_over_the_free_atom": "The 4 functionals span 0.83 eV (48% of r²SCAN+rVV10's value), and agree on the sign."}, "landing_from_above": {"height_A": 2.76, "nearest_neighbours_A": {"O": [2.04], "Te": [2.92, 3.02, 3.3], "Mo": [2.93, 3.26]}, "guest_hirshfeld_moment_muB": 0.08, "guest_bader_charge_e": 1.74, "largest_move_of_a_sheet_atom_A": 0.29, "cell_moment_muB": {"r²SCAN+rVV10": 1.0, "HSE06+rVV10": 1.0, "rev-vdW-DF2": 1.0, "RPBE": 1.0}, "highest_filled_and_lowest_empty_level_from_the_upper_vacuum_eV": {"r²SCAN+rVV10": [-3.9, -3.44], "HSE06+rVV10": [-4.31, -3.39]}}, "landing_from_below": {"height_A": -3.78, "nearest_neighbours_A": {"Te": [2.9, 2.95, 2.96]}, "guest_hirshfeld_moment_muB": 1.05, "guest_bader_charge_e": 1.18, "largest_move_of_a_sheet_atom_A": 0.22, "cell_moment_muB": {"r²SCAN+rVV10": 3.0, "HSE06+rVV10": 3.0, "rev-vdW-DF2": 3.0, "RPBE": 3.0}, "highest_filled_and_lowest_empty_level_from_the_upper_vacuum_eV": {"r²SCAN+rVV10": [-4.41, -4.02], "HSE06+rVV10": [-4.59, -3.93]}}, "deepest_minimum": {"height_A": 0.35, "nearest_neighbours_A": {"O": [2.06], "Mo": [2.75, 3.08, 3.08], "Te": [2.93, 3.15, 3.16, 3.29, 3.29]}, "guest_hirshfeld_moment_muB": 0.1, "guest_bader_charge_e": 1.73, "sheet_bonds_opened": ["Mo–O from 2.06 to 4.77 Å", "Mo–Te from 2.74 to 4.87 Å"], "sheet_bonds_made": ["Mo–Mo from 3.70 to 2.53 Å", "Mo–Mo from 3.70 to 2.54 Å", "Mo–Te from 4.71 to 2.76 Å", "Mo–Te from 4.63 to 2.77 Å"], "largest_move_of_a_sheet_atom_A": 2.19, "cell_moment_muB": {"r²SCAN+rVV10": 1.0, "HSE06+rVV10": 1.0, "rev-vdW-DF2": 1.0, "RPBE": 1.0}, "highest_filled_and_lowest_empty_level_from_the_upper_vacuum_eV": {"r²SCAN+rVV10": [-4.84, -4.14], "HSE06+rVV10": [-5.15, -4.04]}}, "top_of_the_path": {"height_A": -3.74, "nearest_neighbours_A": {"Te": [2.69, 2.89, 2.89]}, "guest_hirshfeld_moment_muB": 0.27, "guest_bader_charge_e": 1.56, "sheet_bonds_opened": ["Mo–Te from 2.74 to 3.71 Å", "Mo–Te from 2.74 to 3.78 Å", "Mo–Te from 2.74 to 3.72 Å"], "largest_move_of_a_sheet_atom_A": 1.16, "cell_moment_muB": {"r²SCAN+rVV10": 3.0, "HSE06+rVV10": 3.0, "rev-vdW-DF2": 3.0, "RPBE": 3.0}, "highest_filled_and_lowest_empty_level_from_the_upper_vacuum_eV": {"r²SCAN+rVV10": [-4.55, -4.08], "HSE06+rVV10": [-4.86, -4.01]}, "energy_of_bending_the_sheet_alone_eV": 3.0}, "path": {"about": "From above to below, in r²SCAN+rVV10, without the finer mesh. Energies count from the landing from above, and the images' include the smearing's entropy.", "steps": [{"minimum_eV": 0.0, "height_A": 2.76, "nearest_neighbours_A": {"O": [2.04], "Te": [2.92, 3.02, 3.3], "Mo": [2.93, 3.26]}}, {"hop": "not climbed, as it looked far lower than the highest"}, {"minimum_eV": -0.33, "height_A": 2.26, "nearest_neighbours_A": {"O": [1.98], "Mo": [2.89, 3.45, 3.48], "Te": [3.01, 3.03, 3.41]}}, {"hop": "not climbed, as it looked far lower than the highest"}, {"minimum_eV": -0.58, "height_A": 0.35, "nearest_neighbours_A": {"O": [2.06], "Mo": [2.75, 3.08, 3.08], "Te": [2.93, 3.15, 3.16, 3.29, 3.29]}}, {"hop": "climbed", "top_eV": 1.54, "images_height_A": [0.35, -0.35, -0.97, -1.45, -1.67, -1.81, -3.06, -1.64, -1.76], "images_eV": [-0.58, 0.04, 0.83, 0.84, 1.54, 1.35, 0.68, 1.29, 0.89], "images_cell_moment_muB": [1.0, 1.0, 1.0, 1.0, 3.0, 1.0, 1.0, 1.0, 1.0], "its_dips_relaxed": [{"minimum_eV": 0.6, "height_A": -3.04, "nearest_neighbours_A": {"O": [2.13], "Te": [2.73, 3.11, 3.12], "Mo": [3.36, 3.42]}}]}, {"minimum_eV": 0.89, "height_A": -1.76, "nearest_neighbours_A": {"O": [2.4], "Te": [2.77, 3.29, 3.29, 3.4, 3.41], "Mo": [3.2, 3.2, 3.21]}}, {"hop": "climbed", "top_eV": 2.4, "images_height_A": [-1.76, -2.65, -2.89, -1.74, -2.51, -3.01, -3.7, -3.74, -3.78], "images_eV": [0.89, 1.03, 0.84, 1.08, 0.87, 1.3, 2.3, 2.4, 1.93], "images_cell_moment_muB": [1.0, 1.0, 1.0, 1.0, 1.0, 1.0, 3.0, 3.0, 3.0], "its_dips_relaxed": [{"minimum_eV": 0.56, "height_A": -3.03, "nearest_neighbours_A": {"O": [2.13], "Te": [2.73, 3.1, 3.1], "Mo": [3.4, 3.41]}}, {"minimum_eV": 0.79, "height_A": -2.64, "nearest_neighbours_A": {"Te": [2.74, 3.37, 3.38, 3.47], "Mo": [3.14, 3.21, 3.22]}}]}, {"minimum_eV": 1.93, "height_A": -3.78, "nearest_neighbours_A": {"Te": [2.9, 2.95, 2.96]}}], "crosses_this_far_from_the_axis_A": 1.2, "higher_paths_tops_eV": [2.66, 2.68]}, "structures": {"about": "Cartesian positions in Å, from r²SCAN+rVV10, of the guest and of 24 of the sheet's atoms about its way.", "cell": [[15.928, 3.065, 0.0], [-10.619, 12.261, 0.0], [0.0, 0.0, 18.0]], "empty": ["Mo -1.58 0.92 -0.10", "O 0.00 0.00 0.85", "Te 0.00 0.00 -2.14", "Te -1.72 2.95 1.76", "Te -1.78 3.04 -1.80", "Mo 3.52 -2.03 -0.02", "Mo 1.58 0.91 -0.10", "Te 3.41 0.01 1.76", "Te 3.52 0.02 -1.80", "Mo 0.00 4.06 -0.02", "Te 1.72 2.94 1.76", "Te 1.78 3.03 -1.80", "Mo 5.28 1.04 0.02", "Mo 3.54 4.05 0.02", "Te 5.30 3.05 1.84", "Te 5.32 3.07 -1.77", "Mo -3.52 -2.03 -0.02", "Te -1.69 -2.96 1.76", "Te -1.75 -3.06 -1.80", "Te -3.40 0.02 1.76", "Te -3.52 0.02 -1.80", "Mo 0.00 -1.82 -0.10", "Te 1.69 -2.96 1.76", "Te 1.74 -3.06 -1.80"], "landing_from_above": ["Y 0.83 -0.20 2.60", "Mo -1.76 0.99 -0.17", "O -0.27 0.08 0.90", "Te -0.09 0.03 -2.16", "Te -1.77 2.96 1.75", "Te -1.79 3.10 -1.86", "Mo 3.54 -2.05 -0.01", "Mo 1.47 0.81 -0.08", "Te 3.60 0.06 1.69", "Te 3.56 0.05 -1.74", "Mo -0.03 4.02 0.00", "Te 1.70 2.88 1.77", "Te 1.85 3.01 -1.70", "Mo 5.51 1.00 0.00", "Mo 3.55 4.19 0.08", "Te 5.34 3.07 1.82", "Te 5.30 3.10 -1.73", "Mo -3.52 -2.02 -0.05", "Te -1.72 -2.95 1.76", "Te -1.74 -3.11 -1.79", "Te -3.47 0.02 1.72", "Te -3.60 0.00 -1.88", "Mo -0.07 -1.76 -0.11", "Te 1.70 -2.97 1.79", "Te 1.72 -3.07 -1.75"], "landing_from_below": ["Y 1.96 1.12 -3.92", "Mo -1.63 0.91 -0.10", "O -0.07 -0.04 0.81", "Te -0.13 -0.07 -2.30", "Te -1.72 2.93 1.76", "Te -1.80 3.03 -1.82", "Mo 3.50 -2.08 -0.03", "Mo 1.46 0.83 -0.19", "Te 3.41 0.06 1.66", "Te 3.61 0.02 -1.73", "Mo -0.05 4.07 -0.03", "Te 1.75 2.91 1.66", "Te 1.82 3.10 -1.73", "Mo 5.42 1.09 0.02", "Mo 3.65 4.13 0.02", "Te 5.33 3.07 1.86", "Te 5.38 3.11 -1.79", "Mo -3.52 -2.04 -0.02", "Te -1.71 -2.98 1.77", "Te -1.78 -3.10 -1.80", "Te -3.42 0.01 1.77", "Te -3.57 0.02 -1.80", "Mo -0.04 -1.87 -0.11", "Te 1.67 -2.94 1.76", "Te 1.72 -3.07 -1.82"], "deepest_minimum": ["Y 1.09 0.64 0.29", "Mo -1.95 0.78 -0.13", "O -0.60 -0.35 0.94", "Te -0.26 -0.14 -2.19", "Te -1.77 2.83 1.74", "Te -1.78 2.98 -1.78", "Mo 3.58 -2.12 0.05", "Mo 3.47 2.01 0.09", "Te 3.73 -0.08 1.89", "Te 3.62 -0.04 -1.71", "Mo -0.07 4.14 0.05", "Te 1.79 3.26 1.89", "Te 1.77 3.16 -1.70", "Mo 5.69 0.79 0.05", "Mo 3.54 4.54 0.06", "Te 5.34 3.09 1.81", "Te 5.30 3.07 -1.69", "Mo -3.59 -2.09 -0.10", "Te -1.88 -3.08 1.78", "Te -1.90 -3.19 -1.94", "Te -3.61 -0.09 1.77", "Te -3.72 -0.05 -1.93", "Mo -0.30 -2.08 -0.13", "Te 1.59 -2.92 1.74", "Te 1.71 -3.00 -1.77"], "top_of_the_path": ["Y 2.09 1.20 -3.88", "Mo -1.60 0.95 -0.02", "O 0.01 0.00 0.75", "Te -0.20 -0.10 -3.29", "Te -1.73 2.96 1.82", "Te -1.79 3.00 -1.79", "Mo 3.51 -2.09 0.00", "Mo 1.61 0.92 -0.13", "Te 3.42 0.01 1.73", "Te 3.59 -0.07 -1.76", "Mo -0.06 4.08 0.00", "Te 1.72 2.95 1.73", "Te 1.74 3.13 -1.75", "Mo 5.33 1.04 0.02", "Mo 3.56 4.09 0.02", "Te 5.30 3.06 1.83", "Te 5.33 3.07 -1.78", "Mo -3.51 -2.02 0.01", "Te -1.70 -2.98 1.81", "Te -1.72 -3.04 -1.76", "Te -3.42 0.02 1.80", "Te -3.48 0.04 -1.76", "Mo 0.01 -1.87 -0.02", "Te 1.70 -2.98 1.82", "Te 1.70 -3.05 -1.78"]}, "run_times": ["relaxation with r²SCAN+rVV10 in our DFT code (3 atoms): 9 s on 8 vCPUs (AMD EPYC).", "starting structures, relaxed by the learned potential PET-MAD-S 1.6 (63 atoms): 37 s on 4 vCPUs (AMD EPYC).", "r²SCAN+rVV10 relaxations in our DFT code, with searches for lower electronic states, 21 runs (63 to 64 atoms): 151 to 2,997 s each on 16 vCPUs (AMD EPYC, AMD EPYC 9755, Intel Xeon).", "a search for resting places and paths, by the learned potential PET-MAD-S 1.6 (64 atoms): 1,100 s on 8 vCPUs (Intel Xeon).", "r²SCAN+rVV10 climbing elastic band in our DFT code, with a search for lower electronic states at its top, 6 runs (64 atoms): 2,211 to 5,539 s each on 16 vCPUs (AMD EPYC, AMD EPYC 9755).", "single points in our DFT code, with searches for lower electronic states, by r²SCAN+rVV10, rev-vdW-DF2, RPBE, 6 runs (1 to 64 atoms): 76 to 4,986 s each on 16 vCPUs (AMD EPYC, Intel Xeon).", "HSE06+rVV10 single point in our DFT code, started from r²SCAN+rVV10's, with searches for lower electronic states, 4 runs (64 atoms): 63 to 131 s each on one H100.", "single points in our DFT code, with searches for lower electronic states, by r²SCAN+rVV10 (63 atoms): 272 s on 16 vCPUs (AMD EPYC).", "HSE06+rVV10 single point in our DFT code, started from r²SCAN+rVV10's, with searches for lower electronic states, 2 runs (1 to 63 atoms): 15 to 50 s each on one H200.", "r²SCAN+rVV10 relaxation of the solid metal in our DFT code (2 atoms): 49 s on 8 vCPUs (AMD EPYC)."]}